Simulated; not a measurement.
{"material": "amorphous Ge₃₃In₁₁Te₅₆", "family": "infrared chalcogenide glasses", "design": {"base": "Te", "second": "In", "second_percent": 11, "third": "Ge", "third_percent": 33, "fourth": null, "fourth_percent": 0}, "nominal_atomic_percent": {"Ge": 33.0, "In": 11.0, "Te": 56.0}, "method": "One cell of this glass, which learned potentials quenched from the melt and DFT then relaxed. One cell's values scatter about the glass's. The melts were cooled under a load, which was chosen to bring six trial glasses near their measured densities. So fast a quench leaves more disorder than a real glass has, and the composition may really crystallise or unmix. VASP then calculated the cells in r²SCAN+rVV10 at one k-point, without spin. A learned potential proposes how the ions follow a strain or a field, and directions in which it slides are pinned. That can leave one cell's modulus a fifth too high. The moduli are Voigt's averages, an upper bound. Neighbours are counted within 0.4 Å of the sum of their covalent radii but not across four-membered rings, and their means are over the atoms. The mean bond length averages each kind of bond's median. The formation energy is from the elements' crystals and molecules, with no correction. The electrons' responses are plain r²SCAN's. The spectrum is of independent electrons on a finer mesh, with the empty bands raised by HSE06's shift. Tauc's line is fitted where α is 100,000 to 400,000 per cm. The index is at 1550 nm, from that spectrum alone. The index leaves out the defects' absorption, below the Tauc gap or under 0.25 eV in r²SCAN. A nearly gapless cell's index can be a fifth from the others'.", "check_against_measurements": {"summary": "Against measurements on chalcogenide films and glasses, this method's mean error, and its root-mean-square error in a change, were: density 3% low and 4% (32 cases, and 1 with no value); Young's modulus 14% low and 20% (32 cases); index 7% high and 11% (18 cases); dielectric constant κ 4% high and 24% (8 cases, and 2 with no value); Tauc gap 22% low and 29% (27 cases). Over amorphous materials of all sorts, they were 1% high and 2% for 50 bond lengths, and 1% high and 13% for 53 coordination numbers. Between like materials the Tauc gap did no better than predicting no change. There were too few cases to judge dielectric constant κ. No formation energy or thermal conductivity was compared.", "properties": {"density": {"bar": "met", "least_change_taken_as_resolved": "10%"}, "Young's modulus": {"bar": "missed, with an error in a change of 20%, against a bar of 13% and 44% for predicting no change", "least_change_taken_as_resolved": "22%"}, "refractive index": {"bar": "missed, with an error in a change of 11%, against a bar of 3.5% and 22% for predicting no change", "least_change_taken_as_resolved": "13%"}, "mean bond length": {"bar": "missed, with an error in a change of 2.7% among films, against a bar of 2% and 22% for predicting no change", "least_change_taken_as_resolved": "4%"}, "mean coordination number": {"bar": "missed, with an error in a change of 13% (15% among films), against a bar of 10% and 69% for predicting no change", "least_change_taken_as_resolved": "17%"}}, "failed": {"Tauc gap, between like materials": "an error in a change of 29%, against a bar of 9% and 24% for predicting no change"}}, "atoms_in_the_cell": {"Ge": 33, "In": 12, "Te": 56}, "density_g_per_cm3": 5.637, "youngs_modulus_gpa": 28.382, "mean_coordination": 3.05, "mean_bond_length_angstrom": 2.786, "formation_energy_ev_per_atom": -0.051, "static_dielectric_constant": 26.152, "refractive_index": 4.463, "tauc_gap_ev": 0.547, "bulk_modulus_gpa": 21.982, "shear_modulus_gpa": 11.045, "electronic_dielectric_constant": 15.153, "hse06_gap_between_levels_at_gamma_ev": 0.767, "failures": [], "structure_from_the_learned_potential": {"cubic_cell_side_angstrom": 14.71, "positions_angstrom": {"Ge": [[6.965, 0.114, 9.006], [0.366, 12.549, 10.391], [11.946, 14.081, 3.761], [11.468, 6.485, 1.077], [11.868, 6.855, 5.515], [5.952, 5.508, 11.712], [5.626, 14.495, 3.772], [0.17, 11.145, 4.768], [12.987, 9.614, 1.929], [3.26, 5.273, 11.034], [10.537, 3.422, 3.002], [7.92, 8.466, 13.243], [12.657, 6.971, 9.197], [5.055, 6.372, 6.813], [7.013, 12.54, 12.574], [9.556, 6.01, 11.024], [4.385, 0.295, 10.029], [7.431, 12.468, 8.451], [4.699, 8.771, 13.835], [13.69, 5.822, 12.312], [7.354, 2.232, 11.123], [14.242, 0.008, 6.459], [2.036, 11.375, 8.857], [1.171, 1.821, 8.947], [11.37, 2.829, 13.612], [2.662, 11.893, 1.589], [4.648, 2.57, 8.432], [7.914, 12.8, 4.798], [8.797, 2.55, 4.668], [12.827, 10.178, 11.921], [8.676, 8.989, 5.222], [12.292, 2.784, 6.214], [2.86, 4.45, 14.611]], "In": [[13.584, 13.574, 14.052], [4.558, 4.163, 2.959], [1.408, 7.86, 1.719], [2.206, 1.922, 5.518], [1.398, 7.675, 7.225], [8.409, 6.535, 4.029], [10.674, 13.819, 11.383], [8.888, 6.731, 8.475], [1.087, 2.752, 13.477], [3.961, 14.654, 13.948], [4.563, 10.49, 5.566], [9.363, 14.305, 0.984]], "Te": [[9.047, 5.05, 1.591], [10.946, 8.701, 8.381], [4.341, 2.074, 12.093], [9.327, 11.736, 6.873], [2.638, 6.729, 13.247], [4.952, 11.708, 8.088], [8.303, 4.374, 12.653], [10.457, 0.763, 5.775], [10.531, 8.861, 2.075], [6.566, 4.346, 9.245], [13.786, 12.114, 2.056], [6.977, 8.353, 7.238], [3.387, 7.881, 5.187], [5.326, 3.723, 0.332], [6.617, 8.089, 11.042], [7.51, 1.33, 2.563], [12.589, 5.133, 3.425], [4.506, 12.682, 11.877], [10.405, 7.771, 12.835], [12.762, 1.018, 12.188], [12.737, 12.664, 5.959], [8.531, 11.543, 10.671], [3.745, 9.354, 1.675], [2.677, 9.653, 10.88], [6.293, 4.782, 4.999], [9.435, 1.053, 9.608], [3.526, 1.524, 3.155], [10.903, 12.426, 13.868], [6.29, 1.275, 6.752], [1.264, 0.374, 0.323], [12.502, 12.097, 9.837], [0.422, 11.467, 12.801], [13.527, 4.142, 14.56], [13.18, 1.321, 8.472], [6.816, 10.444, 3.836], [9.978, 5.07, 6.406], [0.104, 10.128, 7.443], [2.927, 4.118, 7.06], [5.148, 13.125, 1.325], [13.989, 8.301, 14.626], [14.415, 8.258, 10.6], [2.681, 12.277, 4.288], [9.911, 12.373, 3.037], [3.381, 7.469, 9.313], [0.692, 4.136, 10.942], [13.925, 5.787, 7.16], [14.248, 1.692, 4.436], [11.515, 1.489, 1.306], [7.25, 10.721, 14.447], [6.546, 7.15, 0.284], [1.901, 5.107, 2.324], [11.819, 4.718, 10.491], [1.419, 0.142, 11.039], [14.353, 8.457, 3.892], [7.65, 0.213, 13.447], [2.015, 14.365, 7.239]]}}, "structure_relaxed_by_dft": {"cubic_cell_side_angstrom": 14.762, "positions_angstrom": {"Ge": [[6.932, 0.22, 9.116], [0.332, 12.538, 10.369], [12.11, 14.042, 3.735], [11.558, 6.4, 1.168], [11.916, 6.862, 5.436], [5.956, 5.489, 11.762], [5.606, 14.509, 3.891], [0.312, 11.072, 4.726], [13.055, 9.54, 1.908], [3.189, 5.246, 11.021], [10.543, 3.356, 3.107], [8.011, 8.524, 13.308], [12.693, 7.011, 9.171], [5.097, 6.398, 6.843], [7.072, 12.671, 12.628], [9.565, 6.088, 11.026], [4.147, 0.194, 10.234], [7.459, 12.611, 8.486], [4.794, 8.903, 13.841], [13.561, 5.82, 12.349], [7.409, 2.271, 11.034], [14.38, 0.029, 6.462], [2.031, 11.419, 8.805], [1.234, 1.883, 9.024], [11.251, 2.685, 13.792], [2.674, 12.023, 1.606], [4.629, 2.614, 8.57], [7.983, 12.885, 4.819], [8.801, 2.454, 4.817], [12.835, 10.182, 11.841], [8.727, 9.093, 5.318], [12.388, 2.803, 6.182], [2.805, 4.478, 14.623]], "In": [[13.6, 13.54, 14.056], [4.598, 4.183, 2.919], [1.468, 7.914, 1.774], [2.245, 2.068, 5.537], [1.427, 7.646, 7.209], [8.385, 6.656, 4.013], [10.608, 13.885, 11.449], [8.934, 6.779, 8.448], [1.027, 2.732, 13.508], [3.853, 14.684, 14.097], [4.568, 10.598, 5.563], [9.443, 14.321, 1.051]], "Te": [[9.126, 5.04, 1.615], [10.992, 8.755, 8.371], [4.242, 2.03, 12.241], [9.382, 11.871, 6.917], [2.682, 6.76, 13.24], [5.001, 11.784, 8.092], [8.354, 4.424, 12.676], [10.636, 0.687, 5.762], [10.59, 8.781, 2.111], [6.61, 4.426, 9.242], [13.831, 12.065, 2.005], [6.977, 8.411, 7.292], [3.469, 7.925, 5.211], [5.31, 3.799, 0.256], [6.594, 8.102, 11.179], [7.564, 1.271, 2.673], [12.664, 5.048, 3.461], [4.494, 12.694, 12.032], [10.484, 7.782, 12.888], [12.713, 0.999, 12.281], [13.003, 12.648, 5.909], [8.549, 11.604, 10.702], [3.76, 9.487, 1.687], [2.671, 9.683, 10.835], [6.323, 4.809, 4.99], [9.489, 1.136, 9.564], [3.557, 1.524, 3.173], [10.938, 12.402, 13.924], [6.214, 1.313, 6.807], [1.156, 0.345, 0.374], [12.514, 12.201, 9.83], [0.384, 11.427, 12.791], [13.429, 4.123, 14.547], [13.317, 1.36, 8.478], [6.843, 10.478, 3.883], [9.972, 5.126, 6.344], [0.138, 10.11, 7.38], [2.898, 4.235, 7.161], [5.204, 13.222, 1.364], [14.156, 8.259, 14.658], [14.487, 8.254, 10.568], [2.753, 12.47, 4.318], [10.012, 12.363, 3.109], [3.432, 7.482, 9.323], [0.594, 4.156, 10.994], [13.958, 5.805, 7.139], [14.339, 1.742, 4.424], [11.624, 1.414, 1.42], [7.249, 10.772, 14.475], [6.629, 7.354, 0.407], [1.925, 5.145, 2.337], [11.769, 4.753, 10.41], [1.354, 0.093, 11.097], [14.381, 8.335, 3.898], [7.798, 0.285, 13.505], [2.108, 14.522, 7.242]]}}, "run_times": ["melt and quench on a learned NEP in LAMMPS, and an anneal on PET-MAD-S 1.6, 6 runs (96 to 103 atoms): 683 to 1,848 s each on 4 vCPUs (AMD EPYC).", "r²SCAN+rVV10 relaxation in VASP, 6 runs (96 to 103 atoms): 417 to 777 s each on 16 vCPUs (AMD EPYC, Intel Xeon).", "r²SCAN response to a field in VASP, with no result, 2 runs: 45 to 56 s each on 16 vCPUs (Intel Xeon).", "r²SCAN+rVV10 elastic constants in VASP, 6 runs (96 to 103 atoms): 702 to 1,306 s each on 16 vCPUs (AMD EPYC, Intel Xeon).", "HSE06 levels in VASP, 4 runs (96 to 103 atoms): 156 to 223 s each on 16 vCPUs (AMD EPYC, Intel Xeon).", "r²SCAN optical spectrum in VASP, 4 runs (96 to 103 atoms): 397 to 657 s each on 16 vCPUs (AMD EPYC, Intel Xeon).", "r²SCAN response to a field in VASP, 2 runs (101 to 103 atoms): 3,127 to 4,265 s each on 16 vCPUs (AMD EPYC).", "r²SCAN+rVV10 force constants in VASP, 2 runs (101 to 103 atoms): 468 to 706 s each on 16 vCPUs (Intel Xeon)."]}